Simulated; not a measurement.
{"material": "amorphous SiO₂/largely crystalline HfO₂ with an oxide layer of 75% La and 25% Mg", "family": "dipole layers between amorphous silica and largely crystalline hafnia", "design": {"dopant": "La", "codopant": "Mg", "share": 25}, "added_cations_1e14_per_cm2": {"La": 5.44, "Mg": 1.81}, "method": "Learned potentials made this structure. NEP89 quenched the two films, and PET-MAD relaxed them, and then, with every mass set to 25 u, melted the middle of the stack at 5000 K, held it at 3200 K for 4.5 ps, cooled it to 1400 K in 9 ps and then to 100 K, and relaxed it. r²SCAN at 500 eV (PAW, Γ point, dipole correction) then relaxed it for up to 12 steps, towards 0.12 eV/Å. Atoms tagged 0 stayed where the potentials put them, and those tagged 2 moved as one body. The undoped stacks' and crystalline oxides' values were calculated beforehand in the DFT code, with the same PAW files. A threshold shift is the vacuum step of a blank, which is the same stack with a layer of HfO₂, less this stack's.", "check_against_measurements": "This method missed its check: for six elements, differences between mean shifts were 0.32 V off, where 0.25 was allowed and predicting no change gives 0.44. That supports a large change's direction, and not its size. The other quantities are unchecked.", "limits": "There is no silicon channel, gate metal or fixed charge, and the layer was put at the interface by hand. The potentials have no explicit long-range electrostatics. PET-MAD's energies favour large dipoles more than r²SCAN's do, so it probably exaggerates differences between layers. The slab's free faces can set its gap. The melt's height is fixed by an assumed volume for each oxide, which the added thickness mostly repeats.", "note": "This is one small glass. Its step scatters from glass to glass by 0.6 to 1.2 V, depending on the layer, so only the mean of many is a prediction. A state's shares are as the DFT code divides it among the atoms, and another division would give other shares.", "zero_of_the_shifts": "The blank only adds HfO₂ to HfO₂, which should shift nothing, yet its vacuum step lies 0.26 ± 0.05 V from that of the stack with no layer, for an unknown cause. So the zero of these shifts is unsure by about that much, and those from the blank were mostly more negative than the measured ones.", "threshold_shift_of_all_cells_V": {"mean": -0.544, "standard_error": 0.069, "cells": 126, "mean_from_the_stack_with_no_layer": -0.279}, "r2SCAN": {"vacuum_step_hafnia_less_silica_eV": -0.416, "slab_gap_eV": 4.203, "highest_filled_state_shares": {"O": 0.92, "Si": 0.0, "Hf": 0.03, "La": 0.04, "Mg": 0.0}, "lowest_empty_state_shares": {"O": 0.39, "Si": 0.0, "Hf": 0.61, "La": 0.0, "Mg": 0.0}, "threshold_shift_V": -0.973, "largest_force_left_eV_per_angstrom": 0.084, "dopants": {"La": {"effective_coordination_number": 5.06, "oxygen_bond_angstrom": 2.42, "share_of_its_oxygens_on_Si": 0.39, "share_of_its_oxygens_on_Hf": 0.57}, "Mg": {"effective_coordination_number": 4.45, "oxygen_bond_angstrom": 2.037, "share_of_its_oxygens_on_Si": 0.43, "share_of_its_oxygens_on_Hf": 0.43}}, "Si_O_Si_bridges": 45, "oxygens_on_one_Si": 7, "O_O_bonds": 0}, "structure_from_the_learned_potentials": {"cell_angstrom": [10.5, 10.5, 29.0], "elements": "O O O Si O O Si Si O O O O O O Si O O Si Si O O O Si O O Si Si Si Si O O O Si Si O O O O O O O O O Si O Si O O O O O O Si Si Si O Si O Si O Si O O Si O Si Si O O O O O O O Hf O O O Hf O O O Hf O O O O Hf Hf Hf O Hf Hf Hf O Hf Hf O Hf O Hf Hf O O O Hf Hf O O O O O Hf O O O Hf O O O Hf Hf O Hf O Hf Hf O O O O O O O O O Hf O O O O O O O La O O O O O La O Mg O La La La La Mg O O O O", "tags": "0010101110110011100001100000111101010111100011001100110001111111000011002121222112111212221121211121112122122111121222122221211111122211222212121111111111111111111", "positions_angstrom": [[1.993, 1.491, 8.835], [4.124, 2.274, 7.438], [4.526, 0.029, 12.657], [9.264, 4.665, 5.913], [8.618, 8.842, 10.09], [5.684, 2.677, 5.406], [4.795, 9.954, 9.479], [3.729, 3.96, 11.196], [8.278, 0.832, 10.32], [8.797, 4.752, 7.468], [9.154, 7.366, 14.172], [0.756, 5.862, 9.815], [2.145, 7.383, 7.898], [10.11, 0.345, 8.59], [6.452, 5.305, 10.568], [2.235, 9.321, 12.124], [3.53, 3.518, 9.666], [0.971, 0.713, 7.827], [4.201, 2.12, 5.832], [4.209, 0.537, 5.47], [8.827, 8.846, 5.923], [4.121, 2.627, 12.108], [8.704, 10.269, 9.192], [0.707, 1.694, 6.544], [6.186, 9.282, 5.902], [2.077, 8.446, 6.665], [9.853, 7.606, 6.233], [4.667, 9.713, 6.291], [3.166, 9.95, 13.376], [7.471, 8.183, 12.368], [7.689, 4.892, 11.532], [6.593, 4.565, 9.122], [0.854, 7.152, 8.862], [9.034, 3.986, 11.257], [7.365, 2.613, 7.537], [5.034, 4.937, 11.25], [4.688, 10.034, 7.879], [4.66, 0.929, 10.149], [2.709, 6.819, 11.092], [0.996, 8.418, 9.992], [2.446, 0.768, 13.989], [10.065, 7.369, 7.859], [2.804, 2.816, 5.259], [7.881, 3.848, 8.455], [6.126, 9.377, 10.208], [8.07, 1.277, 11.876], [1.689, 9.894, 7.27], [1.978, 3.761, 7.536], [10.332, 4.719, 11.851], [6.624, 6.882, 10.251], [3.549, 8.567, 5.99], [7.71, 10.076, 7.926], [4.952, 1.272, 11.707], [1.304, 5.759, 11.431], [2.926, 2.761, 8.405], [8.186, 3.61, 5.24], [1.425, 3.113, 6.151], [3.592, 9.011, 9.916], [7.559, 7.712, 14.004], [8.583, 0.258, 12.996], [7.184, 8.293, 10.763], [8.889, 2.639, 12.137], [6.486, 1.596, 12.018], [2.452, 8.356, 10.801], [9.304, 6.249, 5.497], [7.235, 2.443, 5.915], [7.643, 9.903, 6.316], [7.726, 0.898, 5.624], [8.918, 3.538, 9.684], [2.352, 4.514, 11.781], [0.268, 4.088, 5.58], [0.856, 7.983, 5.682], [8.268, 4.838, 23.707], [1.863, 5.205, 19.033], [1.724, 3.085, 23.331], [5.124, 4.772, 16.069], [8.266, 1.339, 23.703], [0.252, 10.086, 21.946], [9.638, 8.335, 22.232], [3.819, 1.388, 19.941], [6.666, 1.124, 19.582], [0.25, 3.087, 21.944], [0.18, 8.647, 18.582], [9.163, 10.079, 18.1], [1.788, 8.131, 19.62], [2.975, 10.093, 21.748], [4.241, 8.312, 20.212], [1.724, 10.086, 23.333], [1.724, 6.585, 23.327], [6.975, 6.586, 23.335], [6.393, 0.426, 16.816], [5.093, 1.388, 18.083], [4.39, 8.338, 22.23], [3.053, 9.914, 19.665], [3.018, 8.338, 23.699], [10.361, 1.377, 18.302], [8.177, 6.507, 19.421], [7.032, 8.333, 19.054], [6.971, 3.085, 23.332], [6.818, 4.967, 19.724], [7.855, 3.115, 19.542], [3.147, 6.642, 19.601], [0.576, 1.337, 23.759], [9.323, 4.817, 19.908], [3.019, 4.835, 23.698], [9.638, 1.336, 22.232], [2.766, 3.372, 19.574], [5.827, 8.34, 23.76], [5.5, 3.085, 21.942], [0.924, 6.18, 15.627], [1.167, 2.801, 18.615], [9.674, 6.968, 17.967], [7.902, 10.063, 19.698], [2.977, 6.588, 21.744], [9.355, 8.349, 20.17], [5.503, 6.588, 21.945], [4.386, 1.335, 22.232], [0.577, 4.839, 23.757], [4.225, 6.631, 17.866], [8.226, 10.086, 21.748], [6.974, 10.086, 23.332], [9.636, 4.836, 22.232], [8.269, 8.336, 23.705], [7.177, 4.803, 15.534], [0.578, 8.333, 23.758], [5.414, 4.85, 18.152], [1.761, 0.003, 15.795], [4.214, 4.877, 20.078], [3.973, 3.254, 18.018], [3.405, 1.088, 16.53], [7.164, 5.876, 17.387], [8.225, 6.586, 21.749], [0.253, 6.586, 21.938], [5.826, 4.836, 23.756], [9.265, 1.357, 20.105], [0.197, 1.139, 16.314], [4.389, 4.836, 22.228], [5.824, 1.336, 23.758], [2.972, 3.082, 21.745], [3.017, 1.338, 23.708], [0.41, 9.489, 14.51], [8.222, 3.09, 21.748], [1.243, 0.018, 18.972], [5.505, 10.087, 21.939], [8.088, 1.031, 15.403], [9.144, 4.638, 15.348], [6.713, 6.359, 14.3], [6.432, 3.07, 18.034], [6.816, 2.874, 14.982], [2.72, 4.254, 14.805], [5.883, 8.563, 17.042], [4.418, 9.925, 18.241], [0.014, 7.888, 15.594], [0.804, 6.743, 12.66], [4.135, 2.685, 14.966], [10.207, 8.945, 12.537], [3.178, 6.257, 15.333], [0.051, 4.771, 17.41], [10.28, 5.587, 13.993], [7.177, 8.911, 15.016], [3.354, 8.912, 14.593], [9.007, 2.862, 17.896], [1.227, 8.801, 16.865]]}, "structure_after_r2SCAN": {"cell_angstrom": [10.5, 10.5, 29.0], "elements": "O O O Si O O Si Si O O O O O O Si O O Si Si O O O Si O O Si Si Si Si O O O Si Si O O O O O O O O O Si O Si O O O O O O Si Si Si O Si O Si O Si O O Si O Si Si O O O O O O O Hf O O O Hf O O O Hf O O O O Hf Hf Hf O Hf Hf Hf O Hf Hf O Hf O Hf Hf O O O Hf Hf O O O O O Hf O O O Hf O O O Hf Hf O Hf O Hf Hf O O O O O O O O O Hf O O O O O O O La O O O O O La O Mg O La La La La Mg O O O O", "tags": "0010101110110011100001100000111101010111100011001100110001111111000011002121222112111212221121211121112122122111121222122221211111122211222212121111111111111111111", "positions_angstrom": [[1.993, 1.491, 8.835], [4.124, 2.274, 7.438], [4.394, 0.159, 12.718], [9.264, 4.665, 5.913], [8.577, 8.856, 10.025], [5.684, 2.677, 5.406], [4.71, 9.985, 9.472], [3.708, 4.031, 11.127], [8.292, 0.882, 10.273], [8.797, 4.752, 7.468], [8.832, 7.46, 13.985], [0.715, 5.868, 9.807], [2.145, 7.383, 7.898], [10.11, 0.345, 8.59], [6.407, 5.383, 10.477], [2.182, 9.324, 12.093], [3.57, 3.558, 9.607], [0.971, 0.713, 7.827], [4.201, 2.12, 5.832], [4.209, 0.537, 5.47], [8.827, 8.846, 5.923], [4.072, 2.717, 12.062], [8.696, 10.296, 9.172], [0.707, 1.694, 6.544], [6.186, 9.282, 5.902], [2.077, 8.446, 6.665], [9.853, 7.606, 6.233], [4.667, 9.713, 6.291], [3.015, 10.018, 13.364], [7.264, 8.304, 12.212], [7.655, 5.013, 11.445], [6.575, 4.571, 9.076], [0.854, 7.152, 8.862], [8.952, 4.024, 11.24], [7.365, 2.613, 7.537], [4.991, 5.034, 11.176], [4.688, 10.034, 7.879], [4.481, 0.935, 10.16], [2.645, 6.82, 11.125], [0.98, 8.422, 9.97], [2.149, 0.79, 13.846], [10.065, 7.369, 7.859], [2.804, 2.816, 5.259], [7.881, 3.848, 8.455], [6.102, 9.496, 10.115], [7.991, 1.308, 11.812], [1.689, 9.894, 7.27], [1.978, 3.761, 7.536], [10.26, 4.735, 11.82], [6.556, 6.946, 10.075], [3.549, 8.567, 5.99], [7.71, 10.076, 7.926], [4.844, 1.324, 11.696], [1.232, 5.748, 11.431], [2.926, 2.761, 8.405], [8.186, 3.61, 5.24], [1.425, 3.113, 6.151], [3.591, 8.946, 9.909], [7.25, 7.849, 13.829], [8.47, 0.274, 12.914], [7.094, 8.352, 10.622], [8.728, 2.706, 12.137], [6.4, 1.595, 11.893], [2.422, 8.354, 10.806], [9.304, 6.249, 5.497], [7.235, 2.443, 5.915], [7.643, 9.903, 6.316], [7.726, 0.898, 5.624], [8.897, 3.538, 9.681], [2.287, 4.5, 11.667], [0.268, 4.088, 5.58], [0.856, 7.983, 5.682], [7.456, 5.056, 23.324], [1.087, 5.399, 18.779], [0.911, 3.303, 22.948], [4.519, 5.016, 15.676], [7.453, 1.556, 23.32], [-0.56, 10.304, 21.563], [8.826, 8.553, 21.85], [3.051, 1.61, 19.578], [5.897, 1.325, 19.232], [-0.562, 3.305, 21.561], [-0.58, 8.909, 18.314], [8.388, 10.325, 17.729], [1.01, 8.341, 19.332], [2.163, 10.311, 21.365], [3.464, 8.513, 19.837], [0.912, 10.304, 22.951], [0.912, 6.802, 22.944], [6.163, 6.803, 22.952], [5.577, 0.66, 16.405], [4.335, 1.594, 17.778], [3.578, 8.556, 21.847], [2.285, 10.115, 19.297], [2.206, 8.556, 23.317], [9.595, 1.599, 17.983], [7.382, 6.741, 18.978], [6.256, 8.529, 18.608], [6.159, 3.303, 22.949], [6.036, 5.207, 19.375], [7.095, 3.339, 19.176], [2.387, 6.858, 19.224], [-0.237, 1.555, 23.377], [8.54, 5.035, 19.495], [2.206, 5.053, 23.315], [8.826, 1.554, 21.849], [2.029, 3.587, 19.2], [5.015, 8.557, 23.377], [4.688, 3.303, 21.559], [0.427, 6.314, 15.552], [0.442, 2.996, 18.228], [8.986, 7.271, 17.55], [7.093, 10.24, 19.306], [2.165, 6.805, 21.361], [8.535, 8.573, 19.795], [4.69, 6.805, 21.562], [3.573, 1.553, 21.849], [-0.235, 5.056, 23.374], [3.482, 6.813, 17.479], [7.414, 10.304, 21.366], [6.161, 10.304, 22.949], [8.824, 5.054, 21.85], [7.456, 8.554, 23.322], [6.631, 4.942, 15.226], [-0.235, 8.551, 23.375], [4.688, 5.069, 17.786], [1.104, 0.25, 15.596], [3.457, 5.102, 19.7], [3.239, 3.513, 17.63], [2.649, 1.335, 16.373], [6.573, 5.988, 17.07], [7.413, 6.804, 21.366], [-0.56, 6.803, 21.555], [5.014, 5.054, 23.374], [8.482, 1.591, 19.736], [-0.542, 1.283, 15.966], [3.577, 5.054, 21.845], [5.012, 1.553, 23.375], [2.159, 3.299, 21.362], [2.205, 1.555, 23.325], [0.262, 9.427, 14.271], [7.41, 3.307, 21.365], [0.449, 0.269, 18.725], [4.692, 10.305, 21.556], [7.453, 1.175, 15.165], [8.594, 4.776, 15.058], [6.32, 6.543, 14.024], [5.674, 3.272, 17.694], [6.209, 3.05, 14.669], [2.047, 4.367, 14.435], [5.056, 8.834, 16.508], [3.703, 10.119, 17.921], [-0.496, 7.998, 15.5], [0.733, 6.728, 12.672], [3.54, 2.889, 14.771], [10.03, 8.897, 12.362], [2.588, 6.407, 14.947], [-0.68, 4.972, 17.2], [9.978, 5.607, 13.884], [6.834, 9.066, 14.804], [3.338, 8.963, 14.536], [8.236, 3.041, 17.513], [0.64, 9.092, 16.7]]}, "run_times": ["melt and quench of 2 cells with the learned potential PET-MAD, 64 runs (163 atoms): 2,056 to 5,463 s each on 4 vCPUs (AMD EPYC, Intel Xeon).", "r²SCAN relaxation, 126 runs (163 atoms): 130 to 1,142 s each on 16 vCPUs (AMD EPYC, Intel Xeon).", "HSE06 single point, 4 runs (163 atoms): 418 to 1,018 s each on 16 vCPUs (AMD EPYC, Intel Xeon)."]}